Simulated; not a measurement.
{"formula": "Ti2Rh", "space_group": "I4/mmm", "property": "phonon-limited electrical resistivity", "method": {"name": "Harmonic phonons and their coupling to the electrons by linear response in r²SCAN, without spin–orbit coupling, and then the Boltzmann equation, whose result our own script scales to the converged plasma energy", "program": "dft", "known_error": "In our tests it gave 0.35 to 1.6 times the measured resistivities of 37 compounds, and typically 0.85 times."}, "notes": ["The mesh of phonons stands for a supercell 12 Å wide. The electrons' smearing of 0.4 eV, with which the phonons were calculated, can hide a weak charge-density wave. For the sums over the Fermi surface, the phonons and their coupling were interpolated onto a much denser mesh.", "The resistivity that is given without an axis is the inverse of the conductivity's mean over directions, the mean free path is a mean too, and the plasma energy a root mean square.", "In our tests on 20 superconductors, λ in r²SCAN was typically 1.5 times the value inferred from experiment."], "caution": "Some of these results are doubtful; see the notes after them.", "values": {"resistivity_300K_microohm_cm": 9.8, "resistivity_by_axis_300K_microohm_cm": {"a": 8.2, "c": 16}, "resistivity_rise_300K_percent_per_K": 0.39, "resistivity_77K_microohm_cm": 0.95, "resistivity_of_8nm_wire_along_best_of_three_axes_300K_microohm_cm": 27, "current_weighted_mean_free_path_300K_nm": 16, "drude_lifetime_300K_fs": 31, "electronic_thermal_conductivity_by_wiedemann_franz_300K_W_per_m_K": 75, "plasma_energy_eV": 4.0, "plasma_energy_by_axis_eV": {"a": 4.3, "c": 3.2}, "root_mean_square_fermi_speed_1e6_m_per_s": 0.49, "states_of_both_spins_at_fermi_level_per_eV_per_atom": 0.4, "electron_phonon_coupling_lambda": 0.16, "transport_electron_phonon_coupling": 0.15, "phonon_energy_below_which_half_of_the_transport_coupling_lies_meV": 27, "phonon_energy_below_which_half_of_the_resistivity_at_77K_lies_meV": 19}, "structure": {"cell": {"a": 3.049, "c": 9.808}, "sites": [["Ti", "4e", 0, 0, 0.3384], ["Rh", "2a", 0, 0, 0]], "relaxed_in": "r²SCAN", "starting_structure": "a calculated one from the Materials Project"}, "ground_state": {"method": "r²SCAN", "program": "dft", "energy_above_hull_meV_per_atom": 0, "magnetic_order": "none"}, "notes_on_the_results": {"notes": ["In μΩ cm, the resistivity is 1207 times the transport coupling, λ_tr, over the square of the plasma energy in eV, times 0.91 for how fully 300 K excites the phonons, and times 0.99 for the rest: the current favours the states that scatter least, and the bands change within kT of the Fermi level. The rise with temperature and the value at 77 K are by Ziman's formula, which at 77 K lay 10 to 80% above the full Boltzmann equation in our tests.", "The wire is a square one along a, the best of three directions at right angles, whose walls scatter every electron diffusely. Wires in other directions may differ: in our two tests on cubic metals, they gave up to 7% more in NiAl, and about twice as much in ReO₃.", "The mean free path isn't scaled to the converged plasma energy, and its convergence with the mesh for the Fermi surface wasn't checked. With an eighth of the points on the mesh for the Fermi surface, the resistivity comes out within 1%, and the wire's differs by 4%. The full mesh's density of states is within 3% of the converged one. The phonons' own mesh wasn't refined. At q = (0.5, 0, 0.5) in the reciprocal axes of the cell that is given, where a distortion would double the primitive cell, the phonons are merely interpolated, so an instability there could be missed."]}, "run_times": {"this_property": ["r²SCAN single point (3 atoms, 243 k-points): 7 s on 4 vCPUs (AMD EPYC).", "r²SCAN relaxation (3 atoms, 800 k-points, 4 steps): 16 s on 4 vCPUs (AMD EPYC).", "r²SCAN relaxation (3 atoms, 4,608 k-points, 4 steps): 11 s on 16 vCPUs (AMD EPYC).", "r²SCAN DFPT electron–phonon coupling with its ground state, Boltzmann resistivity and Eliashberg equations (3 atoms, 864 k-points, 32-point q-mesh, 16,384-point fine k- and q-mesh): 28 min on 16 vCPUs (AMD EPYC).", "Together these used 7.7 vCPU-hours."]}}